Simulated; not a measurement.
{"formula": "Ba3Zn2Sb2As2", "space_group": "C2/m", "property": "band gap", "method": {"name": "HSE06, without phonons or spin–orbit coupling, but for the values that name the coupling", "program": "dft", "known_error": "In our tests HSE06 closed several narrow gaps, of up to 0.3 eV, and an optical one of 0.75 eV. A zero can also be false where the real crystal has a lower symmetry."}, "caution": "The crystal's structure or ground state is in some doubt; see the notes after the results.", "structure": {"cell": {"a": 17.066, "b": 4.557, "c": 7.674, "beta": 113.27}, "sites": [["Ba", "2a", 0, 0, 0], ["Ba", "4i", 0.1534, 0, 0.5946], ["Zn", "4i", 0.326, 0, 0.0356], ["Sb", "4i", 0.4917, 0, 0.3117], ["As", "4i", 0.2065, 0, 0.157]], "relaxed_in": "r²SCAN+rVV10", "starting_structure": "a calculated one, made by putting other elements into a structure from the Materials Project or the Crystallography Open Database and relaxing it with the learned potential PET-OMat"}, "values": {"band_gap_eV": 0.0, "band_gap_with_spin_orbit_eV": 0.0}, "ground_state": {"method": "r²SCAN+rVV10", "program": "dft", "energy_above_hull_meV_per_atom": 44, "band_gap_eV": 0.0, "band_gap_with_spin_orbit_eV": 0.0, "magnetic_order": "none"}, "notes_on_the_results": {"notes": ["The valence and conduction bands overlap, by at least 0.12 eV.", "When HSE06 is made self-consistent with spin–orbit coupling, any gap is still under 0.05 eV.", "The remaining notes are on the crystal's structure and ground state.", "The ground state's bands, in r²SCAN+rVV10, touch or overlap only slightly, and that functional can close a real gap."]}, "run_times": {"this_property": ["HSE06 single point with band energies (9 atoms, 72 k-points, bands at 8 k-points): 37 s on 16 vCPUs (AMD EPYC).", "HSE06+SOC single point with band energies (9 atoms, 72 k-points, bands at 4 k-points): 2.7 min on 32 vCPUs (AMD EPYC).", "Together these used 96 vCPU-minutes."]}}